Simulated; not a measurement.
{"formula": "NiCu2Zn", "space_group": "P4/mmm", "property": "vacancy", "of": {"defect": "Ni vacancy", "charge": 0}, "method": {"name": "r²SCAN supercell, relaxed in a fixed cell", "program": "dft", "known_error": "In 25 pure metals the vacancy's energy was 0.3 eV from the measured one on average and up to 1.1 eV off; no alloy or metallic compound was checked, and of magnetic compounds only two oxides, whose O vacancies were 0.3 and 0.9 eV too high."}, "notes": ["It is in a supercell of 64 atoms that repeats every 10.0 Å.", "In the compound the chemical potential of Ni is at most its element's, and wherever it is lower, the vacancy costs less by as much."], "values": {"formation_energy_with_its_atom_put_in_its_element_eV": 1.16, "the_same_with_no_atom_moved_eV": 1.19, "element_as": "ferromagnetic fcc Ni (space group Fm-3m)", "change_of_net_moment_muB": 0.0}, "structure": {"cell": {"a": 3.543, "c": 3.665}, "sites": [["Ni", "1a", 0, 0, 0], ["Cu", "2e", 0, 0.5, 0.5], ["Zn", "1c", 0.5, 0.5, 0]], "relaxed_in": "r²SCAN", "starting_structure": "a measured one from the Crystallography Open Database"}, "ground_state": {"method": "r²SCAN", "program": "dft", "energy_above_hull_meV_per_atom": 6, "magnetic_order": "none"}, "notes_on_the_results": {"notes": ["Relaxing moves the nearest atoms: 4 Zn by 0.05 Å inwards; 8 Cu by under 0.01 Å.", "A learned potential (PET-OMat) gave DFT its first guess, and found no other low minimum by pushing the atoms around this vacancy."]}, "run_times": {"this_property": ["The learned potential PET-OMat, relaxations of a supercell with a vacancy (63 atoms, 1 defect position): 32 s on 16 vCPUs (AMD EPYC).", "r²SCAN relaxation in a fixed cell, 2 runs (3×3×3 k-mesh, 4 steps): 42 s (64 atoms) and 2.4 min (63 atoms) on 4 vCPUs (Intel Xeon).", "r²SCAN single point, 4 runs: from 3 s (4 atoms, 432 k-points) to 2.2 min (63 atoms, 3×3×3 k-mesh, spin-polarised) on 4 vCPUs, summing to 2.8 min.", "r²SCAN single point, 2 runs (63 atoms): 30 s (3×3×3 k-mesh, spin-polarised) and 43 s (200 k-points) on 16 vCPUs.", "Together these used 52 vCPU-minutes.", "Its runs, timed or not, include those on the perfect crystal, but not any shared ones behind its element's energy."]}}